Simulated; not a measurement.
{"formula": "SrMoO3", "space_group": "C2/m", "property": "orbital make-up of the electronic states", "method": {"name": "r²SCAN+U (U = 2.7 eV on Mo), with Löwdin's projections of the states", "program": "our DFT code", "known_error": "In our tests on eleven compounds of Cr to Ni, VASP's U, which acts on other orbitals than our DFT code's, gave the d states 1 to 9 points more of the valence edge, in one made the lowest empty state another band's, and moved the d states' centre up by up to 0.4 eV and the anion's p down by up to 0.6 in the five where those were compared, while another choice of orbitals often changes a share by 10 to 60% of itself."}, "notes": ["Our DFT code projects the states on free atoms' orbitals, made orthogonal by Löwdin's method, and our own script averages over energy, so counts and shares are approximate.", "A shell's centre is the mean energy of the middle 80% of its filled states, over all its element's atoms, and its marks are the means around their 10% and 90% points. Its count includes its share of the bonds, so a formally empty shell has one too.", "What a shell has below the lowest energy that is counted, as in the 2s bands of N, O and F, is left out, so its count can be short.", "Energies are from the valence-band top, and states are counted down to −12 eV. A shell may have gaps between its marks, so its centre is a mean and needn't be a level. Weight in a distant band can pull a mark far out, and the centre too.", "The U lowers the filled states of the shell that it acts on and raises the empty ones, so these figures depend on its size.", "The shares of the highest filled and the lowest empty state are means over any states that are degenerate with them. Those within 0.3 eV can differ, since a flatter band nearby can outweigh that state.", "The rest of the states lies in shells that aren't named, such as most elements' outer s, or in no orbital, as between the atoms. Most metals' empty p shells aren't projected on, so their neighbours' counts and shares take in part of that weight.", "The empty d shell of Sr is projected on for the shares, and not for the counts.", "The d shell of Sr is wide enough to take in part of the neighbours' states, so its weight in the filled states can be too high.", "The remaining notes are on the crystal's structure and ground state.", "The gap in r²SCAN+U may be too narrow, but a U on Mo or W can also open a gap in a crystal that is really a metal.", "r²SCAN+U can choose the wrong magnetic order, or give one to a crystal that really has none.", "With a U, an order of the d orbitals can distort a crystal far more than it really does."], "caution": "The crystal's structure or ground state is in some doubt; see the notes after the results.", "structure": {"cell": {"a": 7.875, "b": 8.085, "c": 5.596, "beta": 133.93}, "sites": [["Sr", "4i", 0.2489, 0, 0.4987], ["Mo", "4e", 0.25, 0.25, 0], ["O", "4g", 0, 0.2219, 0], ["O", "4h", 0, 0.2145, 0.5], ["O", "4i", 0.3063, 0, 0.0577]], "relaxed_in": "r²SCAN+U (U = 2.7 eV on Mo)", "starting_structure": "a calculated one from the Materials Project"}, "values": {"filled_shells": {"Mo 4d": {"electrons_per_atom": 3.8, "centre_eV": -4.26, "lower_mark_eV": -6.7, "upper_mark_eV": -0.4}, "O 2p": {"electrons_per_atom": 5.1, "centre_eV": -4.24, "lower_mark_eV": -6.4, "upper_mark_eV": -2.3}}, "shares_within_0.3_eV_of_the_valence_band_top_percent": {"Mo 4d": 50, "O 2p": 45, "Sr 4d": 2, "the rest": 3}, "shares_within_0.3_eV_of_the_conduction_band_bottom_percent": {"Mo 4d": 69, "O 2p": 25, "Sr 4d": 3, "the rest": 3}, "shares_of_the_highest_filled_state_percent": {"O 2p": 50, "Mo 4d": 47, "the rest": 3}, "shares_of_the_lowest_empty_state_percent": {"Mo 4d": 70, "O 2p": 25, "Sr 4d": 2, "the rest": 3}}, "ground_state": {"method": "r²SCAN+U", "program": "our DFT code", "energy_above_hull_meV_per_atom": 9, "magnetic_order": "antiferromagnetic"}, "notes_on_the_results": {"notes": ["The remaining notes are on the crystal's structure and ground state.", "The crystal's relaxation began in space group Imma with 10 atoms in the primitive cell, and didn't keep that symmetry.", "The crystal lies 9 meV per atom above another structure of this formula, one from the Materials Project in space group P-1.", "Against the structure on which the magnetic orders were first compared, the lowest one's relaxation strains the crystal by up to 1.3% and shifts atoms by up to 0.08 Å.", "The electrons with a U may settle in several states, and this is the lowest that a search found in this cell."]}, "run_times": {"this_property": ["Our DFT code, r²SCAN+U single point with density of states, 2 runs (20 atoms, 100 k-points, 700-point k-mesh for the density of states, spin-polarised): 92 to 96 s each on 16 vCPUs.", "Of these, the runs added for the analysis of the shells used 26 vCPU-minutes.", "Of these, the runs added for the analysis of the band edges used 25 vCPU-minutes."]}}